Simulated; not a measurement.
{"formula": "SrMgF4", "space_group": "Cmc2_1", "property": "point defect", "of": {"defect": "interstitial F"}, "method": {"name": "HSE06 supercell at one k-point, with the atoms held where r²SCAN left them after a search in PBEsol, and corrected for its size", "program": "VASP 6.6.1, with our DFT code for the band gap and the permittivities, and pydefect 0.10.1 for the correction", "known_error": "This sort of defect wasn't checked systematically, but donors' levels deeper than 0.1 eV were 0.3 eV from measured ones on average, and anion vacancies' 0.5 eV."}, "notes": ["Charges from +1 to −1 were calculated, in a supercell of 72 atoms whose images lie 10.9 Å apart. There, at one mean-value k-point, away from Γ, VASP relaxed nine defect structures with PBEsol, and then, with r²SCAN, the best at each charge that the defect held. A relaxation stops, often at its first step in the second functional, once it is predicted to gain under 4 meV more in the first or 8 meV in the second, and that gain is counted. One that runs out of steps may have up to 50 meV left. The size correction (after Kumagai and Oba) uses a static permittivity of 6.8 to 16.4 by axis.", "Each charge's spin was chosen at a k-point that splits degenerate levels, and in PBEsol unless another came close there, so a higher one may be the true one. Only its likeliest places were calculated, so a lower one may have been missed. Only the nearest neighbours are listed, so longer bonds may be left out.", "The remaining notes are on the crystal's structure and ground state.", "The gap of a halide in r²SCAN is typically 25 to 35% too narrow, by our tests."], "caution": "Some of these results are doubtful; see the notes after them.", "structure": {"cell": {"a": 3.942, "b": 14.403, "c": 5.61}, "sites": [["Sr", "4a", 0, 0.1578, 0], ["Mg", "4a", 0, 0.4156, 0.0532], ["F", "4a", 0, 0.0844, 0.5743], ["F", "4a", 0, 0.2984, 0.2457], ["F", "4a", 0, 0.3384, 0.7684], ["F", "4a", 0, 0.4659, 0.3888]], "relaxed_in": "r²SCAN", "starting_structure": "a measured one from the Crystallography Open Database"}, "values": {"host_band_gap_eV": 9.12, "stable_charges": [1, 0, -1], "transition_levels": [{"charges": "+1/0", "above_valence_band_eV": 0.89, "below_conduction_band_eV": 8.24}, {"charges": "0/-1", "above_valence_band_eV": 2.31, "below_conduction_band_eV": 6.81}]}, "ground_state": {"method": "r²SCAN", "program": "our DFT code", "energy_above_hull_meV_per_atom": 18, "magnetic_order": "none"}, "notes_on_the_results": {"notes": ["VASP then ran HSE06 on three of the defect's structures and on the perfect cell, with the atoms held. Those are the states that were stable in r²SCAN or might become so, and the hybrid hasn't tested any other charge. The valence-band top is the perfect cell's highest level, moved by r²SCAN's step from its k-point to the true top, and the gap of 9.1 eV is HSE06's by our DFT code.", "As the Fermi level rises through the gap, the defect's charge goes from +1 to 0, then −1. (+1/0) lies 0.89 eV above the valence-band top and 8.24 eV below the conduction-band bottom. (0/−1) lies 2.31 eV above the valence-band top and 6.81 eV below the conduction-band bottom.", "Counting from the valence-band top, the study from r²SCAN's energies, in the same gap, has (+1/0) at 1.19 eV; (0/−1) at 2.46 eV.", "At a charge of −1, it has 2 Mg at 2.07 to 2.37 Å, 3 F at 2.35 to 2.49 Å and 2 Sr at 2.38 to 2.93 Å. At a charge of 0, with one unpaired electron and 92% of the atoms' spin on two F, it has 2 F at 1.96 to 2.29 Å. At a charge of +1, it has 2 F at 1.64 to 1.85 Å.", "At a charge of +1, HSE06 leaves a force of 1.4 eV/Å, net of any in the perfect cell, on an atom, so that state might gain up to some tenths of an eV by relaxing.", "In the study in r²SCAN, the last hole at a charge of +1 is bound hardly more deeply, if at all, than one that traps itself in the perfect crystal, which gains 2.20 eV with its self-interaction avoided. So it may belong or pass to the host, and that charge may not be stable. HSE06 often makes so wide a gap too narrow, by a few tenths of an eV or, in the widest, by over 2 eV, so levels may lie further from one edge or both than is given, and one just inside the true gap may be missed.", "Another form of this crystal is 2 meV per atom lower, so this one may be unstable to a distortion that this supercell can't hold."]}, "run_times": {"this_property": ["Our DFT code, r²SCAN single point (12 atoms, 60 k-points): 10 s on 4 vCPUs (AMD EPYC).", "Our DFT code, HSE06 single point with band energies (12 atoms, 36 k-points, bands at 3 k-points): 34 s on 16 vCPUs (AMD EPYC).", "Our DFT code, r²SCAN single point with band energies (12 atoms, 144 k-points, bands at 4 k-points): 12 s on 4 vCPUs (AMD EPYC).", "Our DFT code, r²SCAN DFPT Γ-point phonons, permittivity and Born charges with their ground state (12 atoms, 60 k-points, further k-points of its own for the field's response): 22 s on 16 vCPUs (AMD EPYC).", "pydefect, finite-size charge corrections, 12 runs: 2 s each on 4 vCPUs, summing to 24 s.", "Its runs, timed or not, include those on the perfect crystal, and the semilocal search for the defect's structures."]}}